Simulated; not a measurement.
{"formula": "La3Pt3Bi4", "space_group": "I-43d", "property": "surface energy and work function", "of": {"face": "(1 0 0)", "terminations": ["Pt (out of LaPt), with 2 Bi at 0.41 Å beneath it as cut", "La (out of LaPt), with 2 Bi at 0.41 Å beneath it as cut"]}, "method": {"name": "r²SCAN+rVV10 on a slab", "program": "dft", "known_error": "In our r²SCAN tests, work functions were 0.2 eV too low on average and up to 0.7 (37 faces of 16 crystals), and five elements' mean surface energies within 21% of measurement; compounds' are untested."}, "notes": ["The surface stress is rough: in our test on one face of a metal, it went from 0.8 to 1.9 N/m with the mesh and the thickness.", "The cut shares one plane's atoms unevenly between the two sides, and a face that ends in a whole plane can have very different values.", "The cut breaks 15.5 La–Bi (3.51 to 3.53 Å), 7.7 La–Pt (3.11 Å) and 5.8 Pt–Bi (2.85 Å) bonds per nm², for the two new faces together.", "The slab's two sides differ, so its energy and stress are their means, and any pair of numbers is in the order of the terminations.", "The slab is bare and stoichiometric. A learned potential (PET-OMat) chose its cut and starting positions, from which r²SCAN+rVV10 relaxed it, with its middle held. A reconstruction may have been missed, and no other thickness was tried.", "The values leave out spin–orbit coupling."], "caution": "Some of these results are doubtful; see the notes after them.", "structure": {"cell": {"a": 10.172}, "sites": [["La", "12a", 0.375, 0, 0.25], ["Pt", "12b", 0.875, 0, 0.25], ["Bi", "16c", 0.0845, 0.0845, 0.0845]], "relaxed_in": "r²SCAN+rVV10", "starting_structure": "a calculated one from the Materials Project", "slab": {"atoms": 60, "thickness_A": 15.3, "surface_cell": {"a": 10.17, "b": 10.17, "gamma": 90.0}}}, "values": {"mean_surface_energy_J_per_m2": 1.08, "work_function_eV": [4.14, 3.62], "mean_tensile_surface_stress_averaged_over_directions_N_per_m": 0.3, "outer_atoms_move_out_from_slab_middle_A": [{"Pt": -0.14}, {"La": -0.46}]}, "ground_state": {"method": "r²SCAN+rVV10", "program": "dft", "energy_above_hull_meV_per_atom": 9, "magnetic_order": "none"}, "notes_on_the_results": {"notes": ["Relaxing moves Bi atoms by up to 1.2 Å, so the values are of a face that has rearranged, and may no longer end as it was cut.", "Another cut of this face gives 1.07 J/m², as the mean of its two sides.", "Another cut of this face gives 1.11 J/m²."]}, "run_times": {"this_property": ["The learned potential PET-OMat, first guess at the structure, which DFT may not use (20 atoms): 11 s on 4 vCPUs (AMD EPYC).", "The learned potential PET-OMat, screening and relaxations of candidate slabs, 3 runs (at most 112 atoms): from 42 s (1 face) to 3.8 min (7 faces) on 16 vCPUs, summing to 5.3 min.", "r²SCAN+rVV10 relaxation in a fixed cell, 6 runs (cell with vacuum): from 2.2 min (40 atoms, 25 k-points, 5 steps) to 8.9 min (60 atoms, 16 k-points, 13 steps) on 16 vCPUs (AMD EPYC), summing to 25 min.", "r²SCAN+rVV10 relaxation in a fixed cell (40 atoms, 25 k-points, cell with vacuum, 6 steps): 8 s on one H100 GPU.", "r²SCAN+rVV10 single point, 9 runs: from 72 s (20 atoms, 448 k-points) to 3.8 min (60 atoms, 28 k-points, cell with vacuum) on 16 vCPUs (AMD EPYC), summing to 23 min.", "r²SCAN+rVV10 single point (40 atoms, 49 k-points, cell with vacuum): 8 s on one H100 GPU.", "Together these used 14 vCPU-hours and 16 s of an H100.", "These runs were for 7 cuts of its faces together."]}}